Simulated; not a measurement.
{"formula": "FeSbSe", "space_group": "P2_1/c", "property": "point defect", "of": {"defect": "P on Se's site"}, "method": {"name": "r²SCAN supercell at one k-point, searched from several starting structures in PBEsol, corrected for its size, and set against HSE06's band edges", "program": "VASP 6.6.1, with our DFT code for the band edges and the permittivity, and pydefect 0.10.1 for the correction", "known_error": "Twenty-four acceptors' levels were 0.26 eV from measured ones on average, and mostly too deep; formation energies were 0.5 eV off for Schottky and Frenkel pairs, nearly all in halides, and a like calculation of neutral oxygen vacancies was 0.8 eV off."}, "notes": ["Charges from +1 to −1 were calculated, in a supercell of 72 atoms whose images lie 11.5 Å apart. There, at one mean-value k-point, away from Γ, VASP relaxed six defect structures with PBEsol, and then, with r²SCAN, the best at each charge that the defect held. A relaxation stops, often at its first step in the second functional, once it is predicted to gain under 4 meV more in the first or 8 meV in the second, and that gain is counted. One that runs out of steps may have up to 50 meV left. The size correction (after Kumagai and Oba) uses a static permittivity of 34 to 36 by axis.", "Only the nearest neighbours are listed, so longer bonds may be left out. HSE06 may make the gap of a non-magnetic compound of Fe far too wide, as it does pyrite's by over 1 eV, so levels may lie nearer one edge or both than is given. The edges' error also passes into the formation energies of charged states, and of those with a shallow or localised carrier."], "caution": "Some of these results are doubtful; see the notes after them.", "values": {"host_band_gap_eV": 1.17, "stable_charges": [0, -1], "transition_levels": [{"charges": "0/-1", "above_valence_band_eV": 0.74, "below_conduction_band_eV": 0.42}], "formation_energy_with_fermi_level_at_valence_band_top_eV": {"0": 0.23, "-1": 0.98}, "formation_energy_with_fermi_level_in_mid_gap_eV": 0.23, "growth_for_these_energies": {"favours_the_defect": "most", "chemical_potentials_from_elements_at_0_K_eV": {"P": -0.65, "Se": -0.57}, "in_equilibrium_with": ["the phases into which the crystal would decompose, in its place", "elemental Sb", "solid FeP from the Materials Project"]}, "unpaired_electrons": {"0": 1, "-1": 0}, "capture_of_a_carrier": {"charge_before": -1, "captures": "hole", "zero_phonon_line_eV": 0.74, "relaxation_energy_eV": 0.09, "mean_phonon_energy_meV": null, "huang_rhys_factor": null, "classical_barrier_to_nonradiative_capture_eV": null, "emission_peak_if_radiative_eV": 0.65, "emission_width_at_300_K_eV": 0.16}}, "structure": {"cell": {"a": 6.205, "b": 6.099, "c": 6.211, "beta": 113.35}, "sites": [["Fe", "4e", 0.2096, 0.0089, 0.202], ["Sb", "4e", 0.3569, 0.638, 0.1248], ["Se", "4e", 0.1461, 0.1376, 0.8278]], "relaxed_in": "r²SCAN", "starting_structure": "a calculated one from the Materials Project"}, "ground_state": {"method": "r²SCAN", "program": "our DFT code", "energy_above_hull_meV_per_atom": 137, "magnetic_order": "none"}, "notes_on_the_results": {"notes": ["Aligned by the mean electrostatic potential, HSE06's valence-band top lies 0.43 eV below r²SCAN's, and its conduction-band bottom 0.04 eV above r²SCAN's, whose gap is 0.70 eV with the supercell's settings. These values leave out spin–orbit coupling, which hardly changes the ground state's gap. Unless it is said below, a deep level stays put while those edges move, so its depth changes by that edge's shift.", "At a charge of −1, it has 3 Fe at 2.26 to 2.30 Å and 1 Sb at 2.63 Å, where Se had 3 Fe at 2.32 to 2.38 Å and 1 Sb at 2.73 Å. At a charge of 0, with one unpaired electron and 35% of the atoms' spin on two Fe, it has 3 Fe at 2.24 to 2.36 Å and 1 Sb at 2.61 Å, where Se had 3 Fe at 2.32 to 2.38 Å and 1 Sb at 2.73 Å.", "These energies put the crystal 137 meV per atom above its competing phases of other formulas, so it is taken as level with them, which narrows the chemical potentials' range or fixes them.", "At a charge of −1 the defect can capture a hole from the valence-band top, which frees 0.74 eV. The atoms then move, by 1.7 amu^½ Å in mass-weighted distance, and give 0.09 eV to phonons, so the emission peaks at 0.65 eV. Of that relaxation, 0.02 eV is the correction for the cell's size, mostly for the ions' polarisation beyond it. The motion and its forces are only those within the cell. They relax too little within the cell for the phonons' energy to be told from noise, but by a classical estimate the band is 0.16 eV wide at half its height at 300 K. As it came, that energy is 39 meV, for a Huang–Rhys factor of 2.4, which is only for information. The two states' parabolas cross 1.1 eV up, which is the classical barrier to capture without light. Any error in HSE06's gap passes into these energies. With so little relaxation the barrier can't be told from noise either. In our tests in GaN, this method's emission peaks were 0.15 to 0.9 eV too low.", "With the Fermi level less than 0.19 eV below the conduction-band bottom its energy is below zero, so it would form until it had pushed the Fermi level back. No growth is in equilibrium with so unstable a crystal. Its own atoms' chemical potentials are on average 0.14 eV higher than those that are used, and one element's may be several times that, which would shift the formation energies, but not the levels.", "The remaining notes are on the crystal's structure and ground state.", "Without spin–orbit coupling, a narrow gap in r²SCAN of a compound of Sb, Te, Hg or Tl can be too wide as well as too narrow."]}, "run_times": {"this_property": ["Our DFT code, r²SCAN single point (12 atoms, 48 k-points): 12 s on 4 vCPUs (AMD EPYC).", "Our DFT code, HSE06 single point with band energies (12 atoms, 72 k-points, bands at 8 k-points): 4.6 min on 16 vCPUs (AMD EPYC).", "Our DFT code, HSE06 single point (12 atoms, 72 k-points): 1.9 min on 16 vCPUs (AMD EPYC).", "Our DFT code, r²SCAN single point with band energies (12 atoms, 96 k-points, bands at 4 k-points): 15 s on 4 vCPUs (AMD EPYC).", "Our DFT code, r²SCAN DFPT Γ-point phonons, permittivity and Born charges with their ground state (12 atoms, 180 k-points, further k-points of its own for the field's response): 4.6 min on 16 vCPUs (Intel Xeon).", "pydefect, finite-size charge corrections, 6 runs: 2 to 3 s each on 4 vCPUs, summing to 16 s.", "Its runs, timed or not, include those on the perfect crystal, and any on an element, but not those behind its hull of competing phases."]}}